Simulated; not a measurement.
{"formula": "NiRh2Pt", "space_group": "I-4m2", "property": "band gap", "method": {"name": "HSE06, without phonons or spin–orbit coupling", "program": "dft", "known_error": "In our tests HSE06 closed several narrow gaps, of up to 0.3 eV, and an optical one of 0.75 eV. A zero can also be false where the real crystal has a lower symmetry."}, "notes": ["The remaining notes are on the crystal's structure and ground state.", "r²SCAN can give a metal moments that are too large, or that the real one lacks, and can choose the wrong order."], "structure": {"cell": {"a": 3.779, "c": 7.54}, "sites": [["Ni", "2a", 0, 0, 0], ["Rh", "2b", 0, 0, 0.5], ["Rh", "2c", 0, 0.5, 0.25], ["Pt", "2d", 0, 0.5, 0.75]], "relaxed_in": "r²SCAN", "starting_structure": "a calculated one from the Alexandria database"}, "values": {"band_gap_eV": 0.0}, "ground_state": {"method": "r²SCAN", "program": "dft", "energy_above_hull_meV_per_atom": 28, "band_gap_eV": 0.0, "band_gap_with_spin_orbit_eV": 0.0, "magnetic_order": "ferromagnetic"}, "notes_on_the_results": {"notes": ["Neither spin has a gap at the Fermi level in HSE06."]}, "run_times": {"this_property": ["HSE06 single point with band energies (4 atoms, 245 k-points, bands at 10 k-points, spin-polarised): 31 s on 16 vCPUs (AMD EPYC).", "HSE06 single point (4 atoms, 245 k-points, spin-polarised): 20 s on 16 vCPUs (AMD EPYC).", "Together these used 14 vCPU-minutes."]}}